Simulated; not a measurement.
{"formula": "LiCoCl3", "space_group": "P2_1/m", "property": "magnetic ordering temperature, exchange couplings and magnons", "method": {"name": "r²SCAN+U+rVV10 (U = 2.3 eV on Co) fit to collinear orders' energies, with a classical Monte Carlo", "program": "The DFT code and UppASD 6.0.2", "known_error": "On oxides and fluorides with a U it was mostly too low, and came within a quarter of the measured ordering temperature for 7 of 9 in our first test but only 1 of 11 in a second, where it gave 0.1 to 2 times the measured one, and it was far too high for a ferromagnetic iodide."}, "notes": ["The couplings are from the energies of collinear orders, with the relaxed crystal held. 14 runs were made, in cells of up to 20 atoms. The k-meshes have 24 to 48 points.", "The Curie–Weiss temperature is much rougher than an ordering temperature, and can have the wrong sign where couplings compete.", "A coupling's neighbours are the number of such pairs that an atom of its first site has, on average.", "With the same couplings, quantum spins S would have mean-field and Curie–Weiss temperatures (S + 1)/S times as large as these classical ones.", "With a U the couplings and magnons may still be too strong. Classical spins order too low, which can hide that in the temperature.", "The remaining notes are on the crystal's structure and ground state.", "In our tests on five chlorides and bromides, the gap in r²SCAN with a U was up to 1.5 eV too narrow.", "r²SCAN+U+rVV10 can choose the wrong magnetic order, or give one to a crystal that really has none."], "caution": "Some of these results are doubtful; see the notes after them.", "values": {"neel_temperature_K": 13, "mean_field_temperature_K": 45, "curie_weiss_temperature_K": -45, "model_keeps_the_order": true, "magnon_bandwidth_meV": 7.8, "fastest_magnon_speed_km_per_s": 4.1, "mean_spins_with_what_they_induce_μB": {"Co": 3.0}, "chief_couplings": [{"pair": "Co–Co", "distance_Å": 3.65, "neighbours": 2, "spins": "opposed", "J_meV": -5.23}, {"pair": "Co–Co", "distance_Å": 7.04, "neighbours": 2, "spins": "opposed", "J_meV": -0.59}]}, "structure": {"cell": {"a": 7.041, "b": 3.653, "c": 8.849, "beta": 100.72}, "sites": [["Li", "2e", 0.1817, 0.25, 0.1314], ["Co", "2e", 0.2949, 0.25, 0.6951], ["Cl", "2e", 0.068, 0.25, 0.8486], ["Cl", "2e", 0.5908, 0.25, 0.8446], ["Cl", "2e", 0.7467, 0.25, 0.4639]], "relaxed_in": "r²SCAN+U+rVV10 (U = 2.3 eV on Co)", "starting_structure": "a calculated one from the Alexandria database"}, "ground_state": {"method": "r²SCAN+U+rVV10", "program": "dft", "energy_above_hull_meV_per_atom": 62, "magnetic_order": "antiferromagnetic"}, "notes_on_the_results": {"notes": ["They are fitted to E = −Σ J e·e over pairs of unit vectors, so a positive J favours parallel spins. There are 5 couplings, out to 7.0 Å, which take in those of longer bonds. Of the couplings, 3 are too small to tell from none, and taken as none. The model lacks a coupling between spins two steps apart along a row of neighbours, at 7.3 Å, which no order in a merely doubled cell can show. The fit misses the energies by 0.22 meV per spin, where those energies span 12 meV per spin. So large a misfit could hide weak couplings that matter, so the results are rough.", "All of one atom's couplings add up to: Co +11.6 meV. In such a sum each counts as positive where it favours this order. In the model, parallel spins lie 12 meV per spin above this order, with the structure held.", "In the model this order is stable against every small turn, so no spiral, canting or other order lies lower. But the coupling that the model lacks, two steps along a row, can turn such an order into a spiral, and usually lowers the ordering temperature. So a spiral isn't ruled out for the crystal.", "In one direction its order has next to no stiffness, since its layers or chains are hardly coupled or since couplings cancel, and a lone layer or chain of such spins never quite orders. So the Monte Carlo's figure is only an estimate: the temperature at which the order spreads across the finite sample that was simulated, or across one of its layers. Whether and where the real crystal orders would depend on its anisotropy and on quantum fluctuations, which are left out.", "The magnons are from linear spin-wave theory without anisotropy. The long waves' speed in the slowest direction couldn't be settled.", "The remaining notes are on the crystal's structure and ground state.", "The crystal's relaxation moved far from the starting structure."]}, "run_times": {"this_property": ["r²SCAN+U+rVV10 single point, 12 runs (20 atoms, spin-polarised): from 6 s (24 k-points) to 21 s (30 k-points) on 16 vCPUs, summing to 2.9 min.", "r²SCAN+U+rVV10 single point, 2 runs (10 atoms, 48 k-points, spin-polarised): 13 to 19 s each on 4 vCPUs (Intel Xeon).", "UppASD, classical Heisenberg Monte Carlo temperature scan with the model's ground state and spin waves (4 spins and 8 couplings per cell, supercells of some thousands of spins): 34 s on 16 vCPUs (AMD EPYC).", "Together these used 57 vCPU-minutes."]}}